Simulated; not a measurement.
{"formula": "SrUVO6", "space_group": "P312", "property": "magnetic ground state among collinear orders", "method": {"name": "r²SCAN+U (U = 1 eV on uranium and 1 eV on V)", "program": "dft", "known_error": "On oxides and halides with a U in our tests, it told rightly whether a magnet has a net moment or is an antiferromagnet in 158 of 184, missed measured ordered moments by 0.3 μB on average, and gave an order to 10 of 11 that really have none."}, "notes": ["The moments are spins alone, and a site's is that within a sphere whose radius is about 0.4 of its atom's shortest bond.", "The values with spin–orbit coupling rest on a further run, with no atom moved and the spins started along c. All the others leave it out.", "A U can give moments to a compound with one d electron that really has none, as it does the metal SrVO₃, and VO₂, whose ions really pair."], "caution": "Some of these results are doubtful; see the notes after them.", "structure": {"cell": {"a": 5.399, "c": 5.249}, "sites": [["Sr", "1a", 0, 0, 0], ["U", "1d", "1/3", "2/3", 0.5], ["V", "1f", "2/3", "1/3", 0.5], ["O", "6l", 0.3822, 0.0188, 0.2977]], "relaxed_in": "r²SCAN+U (U = 1 eV on uranium and 1 eV on V)", "starting_structure": "a calculated one from the Alexandria database"}, "values": {"magnetic_order": "ferromagnetic", "kind_of_order_is_decided_in_this_method": false, "net_moment_μB_per_formula_unit": 1.0, "magnetisation_T": 0.088, "site_moments_μB": {"U": 0.11, "V": 0.78}, "with_spin_orbit": {"sizes_of_spin_moments_μB": {"V": 0.78}, "net_spin_moment_μB_per_formula_unit": 0.99}, "without_it_on_the_same_k_points": {"sizes_of_spin_moments_μB": {"V": 0.78}, "net_spin_moment_μB_per_formula_unit": 1.0}, "list_of_orders": [{"order": "spins opposed in all of the V–V pairs at 5.25 Å and none at 5.40 Å", "energy_meV_per_magnetic_atom": 0.0}, {"order": "spins opposed in half of the V–V pairs at 5.25 Å and none at 5.40 Å", "energy_meV_per_magnetic_atom": 0.0}, {"order": "parallel spins", "energy_meV_per_magnetic_atom": 0}, {"order": "spins opposed in all of the V–V pairs at 5.25 Å and 1/3 at 5.40 Å", "energy_meV_per_magnetic_atom": 1.5}]}, "ground_state": {"method": "r²SCAN+U", "program": "dft", "energy_above_hull_meV_per_atom": 109}, "notes_on_the_results": {"notes": ["By their coarse meshes of k-points, the list's energies can be several meV off.", "The magnetic order is undecided, since the lowest states are too close to rank with confidence. One of them has opposed spins and no net moment, and the values are for another.", "This is the lowest state found from seven collinear starts. The list's distances and energies, per V, are from rougher runs with fewer k-points, on the structure relaxed from parallel spins. With the full k-points, and relaxed only where that promised a gain, the best other state lies within 0.1 meV per V of it. The gap depends on the order: in r²SCAN+U and on the same k-points, another state, with opposed spins and no net moment, has a gap that is 0.10 eV wider. The list leaves out further states, from +3.1 up.", "The electrons with a U may settle in several states, and this is the lowest that a search found in this cell."]}}